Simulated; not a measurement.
{"formula": "MgCu2P4", "space_group": "Fddd", "property": "relaxed structure and formation energy", "method": {"name": "r²SCAN", "program": "dft", "known_error": "On compounds other than oxides and halides in our tests, it missed measured formation enthalpies by 0.06 eV per atom and volumes by 1.6% on average. Its competing phases and elements may have used any of our builds. Put on one zero, their energies agreed within 0.13 meV per atom in nine of ten, but about one magnetic run in fifty ended in another state."}, "notes": ["A learned potential took the relaxation's first steps, and DFT finished it. No distortion of lower symmetry was looked for, except any that an order of spins or orbitals brings, so the crystal may be unstable against one.", "The hull is built from a list of measured and predicted phases of these elements, in the same method. Most of those were relaxed by a learned potential and then loosely by DFT, which in a few left the potential's cell as it was.", "In our tests the cohesive energies of 22 transition metals missed by 0.4 eV per atom on average, and a compound carries its elements' errors in proportion.", "The formation energy is relative to hcp Mg, fcc Cu and black P (measured enthalpies usually start from red P or else from white P, which lies higher).", "Our list of phases has no other structure of this formula, so none was compared."], "caution": "Some of these results are doubtful; see the notes after them.", "structure": {"origin_choice": 2, "cell": {"a": 4.511, "b": 10.222, "c": 20.12}, "sites": [["Mg", "8a", 0.125, 0.125, 0.125], ["Cu", "16g", 0.125, 0.125, 0.4972], ["P", "32h", 0.0159, 0.2876, 0.5761]], "relaxed_in": "r²SCAN", "before_relaxation": {"source": "a guess, made by putting other elements into another crystal's structure, and relaxing or resizing it with learned potentials", "space_group": "Fddd", "origin_choice": 2, "cell": {"a": 4.641, "b": 10.06, "c": 19.937}, "sites": [["Mg", "8a", 0.125, 0.125, 0.125], ["Cu", "16g", 0.125, 0.125, 0.4968], ["P", "32h", 0.0158, 0.2884, 0.5759]]}}, "values": {"formation_energy_eV_per_atom": -0.251, "energy_above_hull_meV_per_atom": 70, "cohesive_energy_eV_per_atom": 3.54, "band_gap_eV": 0.24, "gap_is_direct": false, "least_direct_gap_eV": 0.44, "density_g_per_cm3": 3.94, "volume_Å3_per_atom": 16.57, "magnetic_order": "none", "dimensions_of_bonding": 3, "is_polar": false, "nearest_neighbours_Å": {"P–P": 2.19, "Cu–P": 2.35, "Mg–P": 2.62}, "neighbours": {"Mg": "4 P at 2.62 Å [MgP₄, with angles of 95, 101 and 136°; 4 more P at 3.36 Å]", "Cu": "4 P (2 at 2.35 and 2 at 2.37 Å) and 2 Cu at 2.80 Å [CuP₄ tetrahedron, angles 95 to 123°]", "P": "2 P at 2.19 and 2.20 Å, 2 Cu at 2.35 and 2.37 Å and 1 Mg at 2.62 Å"}, "shortest_distances_of_other_pairs_Å": {"Mg–Cu": 3.42}, "lowest_mixture_of_other_formulas": [{"formula": "CuP2", "space_group": "P2_1/c", "share_of_atoms": 0.686, "formation_energy_eV_per_atom": -0.169, "structure_is_from": "the Materials Project"}, {"formula": "MgCuP", "space_group": "Pnma", "share_of_atoms": 0.171, "formation_energy_eV_per_atom": -0.511, "structure_is_from": "the Materials Project"}, {"formula": "Mg3P2", "space_group": "Ia-3", "share_of_atoms": 0.143, "formation_energy_eV_per_atom": -0.824, "structure_is_from": "the Materials Project"}], "energy_above_that_mixture_meV_per_atom": 70}, "notes_on_the_results": {"notes": ["With a gap as narrow as this crystal's, r²SCAN can put the wrong valley lowest, as it does in Ge.", "Through its 4 P, Mg shares corners with 8 Cu. Through its 4 P, Cu shares edges with 2 Cu, and corners with 4 Mg.", "The relaxed crystal is itself among the listed phases, one built by analogy with a form of BaCu₂P₄.", "No moments survive from a start with parallel spins.", "The band gap is indirect, from a point near k = (0.48, 0, 0) to a point near k = (0.01, 0.85, 0). The least direct gap lies at a point near k = (0, 0.87, 0). Here k is in the reciprocal axes of the conventional cell.", "In r²SCAN, a gap as narrow as this crystal's is often half the real one, or less."]}, "run_times": {"relaxation_and_ground_state": ["The learned potential PET-MAD, first guess at the structure, which DFT may not use (14 atoms): 16 s on 4 vCPUs (AMD EPYC).", "r²SCAN single point, 2 runs (14 atoms): 10 s (48 k-points, spin-polarised) and 16 s (160 k-points) on 4 vCPUs (Intel Xeon).", "r²SCAN relaxation (14 atoms, 80 k-points, 7 steps): 9 s on 16 vCPUs (Intel Xeon).", "r²SCAN single point with band energies (14 atoms, 120 k-points, bands at 130 k-points): 18 s on 16 vCPUs (Intel Xeon).", "r²SCAN single point with band energies, 4 runs (14 atoms, 120 k-points): from 11 s (bands at 20 k-points) to 27 s (bands at 45 k-points) on 4 vCPUs (Intel Xeon), summing to 82 s.", "Together these used 15 vCPU-minutes."]}}